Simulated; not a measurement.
{"formula": "Pt6CuSb", "space_group": "P4/mmm", "property": "plasma frequency and Fermi velocity", "method": {"name": "r²SCAN", "program": "The DFT code and BoltzTraP2 26.3.1", "known_error": "In our tests on 28 metals, its plasma frequencies missed the measured ones by 13% in the median and were mostly too high, most of all in the magnets Fe and FeSn, at 1.7 and 2.6 times the measured."}, "notes": ["BoltzTraP2 interpolated the bands from 165 irreducible k-points. The sums over the Fermi surface are at 300 K, without spin–orbit coupling. The plasma frequency is Drude's, unscreened. All electrons are taken to have one mean free path λ, which isn't calculated. Correlations that make electrons heavier are left out."], "structure": {"cell": {"a": 3.942, "c": 7.978}, "sites": [["Pt", "1a", 0, 0, 0], ["Pt", "1b", 0, 0, 0.5], ["Pt", "4i", 0, 0.5, 0.2373], ["Cu", "1c", 0.5, 0.5, 0], ["Sb", "1d", 0.5, 0.5, 0.5]], "relaxed_in": "r²SCAN", "starting_structure": "a calculated one from the Alexandria database"}, "values": {"plasma_frequency_eV": 3.91, "rms_fermi_velocity_1e5_m_per_s": 3.41, "resistivity_times_mean_free_path_1e-16_ohm_m2": 11.8, "lowest_plasma_frequency_eV": 3.79, "highest_plasma_frequency_eV": 3.97, "resistivity_times_mean_free_path_along_best_axis_1e-16_ohm_m2": 11.7, "resistivity_times_mean_free_path_along_worst_axis_1e-16_ohm_m2": 12.0}, "ground_state": {"method": "r²SCAN", "program": "dft", "energy_above_hull_meV_per_atom": 41, "magnetic_order": "none"}, "notes_on_the_results": {"notes": ["The plasma frequency is 3.97 eV in the ab plane and 3.79 along c, with a root mean square of 3.91. On their own k-mesh, these sums have 0.78 states per eV and atom at the Fermi level.", "The resistivity times λ is 11.7 × 10⁻¹⁶ Ω m² in the ab plane and 12.0 along c, with a harmonic mean of 11.8."]}, "run_times": {"this_property": ["r²SCAN single point with band energies, 2 runs (8 atoms, 384 k-points): 16 s (bands at 72 k-points) and 18 s (bands at 165 k-points) on 4 vCPUs (Intel Xeon).", "r²SCAN single point with band energies (8 atoms, 384 k-points, bands at 320 k-points): 13 s on 16 vCPUs (AMD EPYC).", "BoltzTraP2, band interpolation and Boltzmann transport, 2 runs (8 atoms): 3 s (7 bands, 72 irreducible k-points) and 4 s (8 bands, 165 irreducible k-points) on 4 vCPUs (AMD EPYC).", "Together these used 6.2 vCPU-minutes."]}}